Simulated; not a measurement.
{"material": "amorphous SiO₂/largely crystalline HfO₂ with an oxide layer of 50% Nb and 50% Tb", "family": "dipole layers between amorphous silica and largely crystalline hafnia", "design": {"dopant": "Nb", "codopant": "Tb", "share": 50}, "added_cations_1e14_per_cm2": {"Nb": 3.63, "Tb": 3.63}, "method": "Learned potentials made this structure. NEP89 quenched the two films, and PET-MAD relaxed them, and then, with every mass set to 25 u, melted the middle of the stack at 5000 K, held it at 3200 K for 4.5 ps, cooled it to 1400 K in 9 ps and then to 100 K, and relaxed it. r²SCAN in our DFT code at 500 eV (PAW, Γ point, dipole correction) then relaxed it for up to 12 steps, towards 0.12 eV/Å. Atoms tagged 0 stayed where the potentials put them, and those tagged 2 moved as one body. The undoped stacks' and crystalline oxides' values were calculated beforehand in our DFT code, with the same PAW files. A threshold shift is the vacuum step of a blank, which is the same stack with a layer of HfO₂, less this stack's. The learned potential is poor for open 4f shells, so it melted Y in place of Tb, and only the DFT relaxation tells the two apart. There Tb is trivalent, with its 4f electrons held in the core, so their levels are left out of the gap.", "check_against_measurements": "This method missed its check: for six elements, differences between mean shifts were 0.32 V off, where 0.25 was allowed and predicting no change gives 0.44. That supports a large change's direction, and not its size. The other quantities are unchecked. No measured shift was compared for Nb. No measured shift was compared for Tb.", "limits": "There is no silicon channel, gate metal or fixed charge, and the layer was put at the interface by hand. The potentials have no explicit long-range electrostatics. PET-MAD's energies favour large dipoles more than r²SCAN's do, so it probably exaggerates differences between layers. The slab's free faces can set its gap. The melt's height is fixed by an assumed volume for each oxide, which the added thickness mostly repeats.", "note": "This is one small glass. Its step scatters from glass to glass by 0.6 to 1.2 V, depending on the layer, so only the mean of many is a prediction. A state's shares are as our DFT code divides it among the atoms, and another division would give other shares.", "caution": "Some of these results are doubtful; see the notes after them.", "zero_of_the_shifts": "The blank only adds HfO₂ to HfO₂, which should shift nothing, yet its vacuum step lies 0.26 ± 0.05 V from that of the stack with no layer, for an unknown cause. So the zero of these shifts is unsure by about that much, and those from the blank were mostly more negative than the measured ones. This layer's mean shift is negative from the blank and positive from the stack with no layer, so the calculation doesn't show which way it moves a threshold.", "threshold_shift_of_all_cells_V": {"mean": -0.138, "standard_error": 0.072, "cells": 128, "mean_from_the_stack_with_no_layer": 0.127}, "r2SCAN": {"vacuum_step_hafnia_less_silica_eV": -1.081, "slab_gap_eV": 2.676, "highest_filled_state_shares": {"O": 0.94, "Si": 0.05, "Hf": 0.01, "Nb": 0.0, "Tb": 0.0}, "lowest_empty_state_shares": {"O": 0.33, "Si": 0.01, "Hf": 0.01, "Nb": 0.65, "Tb": 0.01}, "threshold_shift_V": -0.301, "largest_force_left_eV_per_angstrom": 0.235, "dopants": {"Nb": {"effective_coordination_number": 4.42, "oxygen_bond_angstrom": 1.915, "share_of_its_oxygens_on_Si": 0.31, "share_of_its_oxygens_on_Hf": 0.25}, "Tb": {"effective_coordination_number": 4.46, "oxygen_bond_angstrom": 2.233, "share_of_its_oxygens_on_Si": 0.44, "share_of_its_oxygens_on_Hf": 0.25}}, "Si_O_Si_bridges": 40, "oxygens_on_one_Si": 15, "O_O_bonds": 0}, "structure_from_the_learned_potentials": {"cell_angstrom": [10.5, 10.5, 30.0], "elements": "O O O O O O O O Si O Si O O O Si O Si O O Si O Si O O Si Si Si O O O Si O O O Si O Si O O O Si O O O O O O O O Si Si Si Si O Si O O O O Si O O Si O Si O Si O O O Si Si Hf O O Hf Hf O O O O Hf O O O O O Hf O Hf O O O O Hf O O Hf O Hf O Hf O O O O O O Hf O O O O Hf Hf Hf O Hf O O Hf O O O Hf O Hf O O O Hf Hf O O Hf O Hf O O O Hf O Hf O Nb Nb O O Nb O O Tb O Tb O O O Nb O O O Tb O O O Tb O O", "tags": "001010101101101100101000000111100101010101101000101000101111001110101011212122221212212111121121211212122211222212112122112122122122112111121211111111111111111111111111", "positions_angstrom": [[5.346, 7.885, 5.723], [6.791, 5.822, 6.124], [5.735, 2.571, 7.631], [0.037, 2.566, 6.939], [6.19, 6.419, 12.002], [3.437, 4.273, 8.358], [8.249, 4.845, 12.303], [1.665, 0.792, 5.971], [5.692, 0.026, 13.14], [5.776, 3.776, 11.859], [1.586, 2.216, 6.733], [7.145, 4.963, 9.961], [1.12, 10.411, 15.047], [2.336, 8.826, 7.469], [6.738, 1.914, 8.563], [1.842, 3.308, 10.363], [7.77, 0.373, 6.572], [4.191, 5.452, 6.099], [3.988, 3.674, 17.32], [1.474, 7.513, 7.946], [5.886, 9.069, 12.382], [8.383, 5.905, 6.393], [7.542, 0.557, 8.167], [5.347, 9.317, 7.919], [9.937, 8.491, 6.183], [5.214, 8.133, 9.034], [2.143, 9.734, 6.108], [0.167, 3.816, 12.333], [4.404, 10.328, 14.048], [4.011, 8.228, 10.055], [0.811, 1.329, 15.945], [5.153, 6.782, 8.119], [8.458, 3.424, 8.258], [6.948, 7.94, 16.433], [2.932, 2.97, 9.173], [2.697, 4.188, 12.787], [5.375, 6.476, 6.522], [8.238, 8.026, 12.096], [8.534, 5.994, 8.018], [2.898, 6.779, 11.95], [9.028, 3.075, 6.76], [6.169, 2.431, 19.05], [9.772, 4.839, 10.111], [8.937, 9.77, 6.273], [2.038, 9.189, 11.434], [9.098, 7.178, 5.646], [3.725, 9.862, 5.667], [1.899, 6.135, 7.166], [6.781, 2.047, 10.169], [8.52, 4.809, 9.129], [6.68, 7.942, 11.593], [2.922, 4.879, 6.927], [5.168, 9.394, 6.291], [10.449, 7.977, 7.638], [9.622, 7.687, 12.836], [0.84, 8.941, 5.404], [6.552, 8.13, 9.994], [1.665, 1.692, 12.559], [10.055, 2.037, 15.142], [1.65, 3.178, 11.987], [6.382, 10.398, 5.858], [2.355, 1.893, 8.119], [2.589, 7.884, 10.745], [4.178, 2.438, 10.076], [5.443, 2.375, 11.053], [8.192, 1.866, 6.064], [3.578, 2.133, 17.126], [2.261, 3.598, 6.135], [1.671, 7.271, 9.542], [8.988, 4.465, 5.909], [9.775, 4.986, 11.722], [6.8, 4.984, 11.538], [3.835, 2.416, 24.171], [9.207, 9.198, 18.518], [2.546, 4.169, 24.541], [5.282, 7.665, 19.356], [1.169, 4.168, 23.071], [0.047, 9.418, 22.774], [7.827, 5.911, 22.58], [7.821, 9.413, 22.58], [1.435, 4.217, 20.967], [3.831, 9.416, 24.172], [6.619, 4.249, 20.834], [5.3, 5.917, 22.773], [4.986, 7.666, 24.592], [9.321, 5.962, 18.846], [2.573, 9.416, 22.588], [5.332, 4.353, 18.709], [4.381, 5.936, 14.49], [10.493, 4.229, 19.342], [9.138, 4.225, 20.808], [7.791, 7.665, 24.532], [3.957, 0.65, 20.703], [9.178, 7.755, 20.657], [1.168, 7.669, 23.073], [1.328, 5.88, 19.025], [2.54, 0.666, 24.542], [2.786, 9.392, 20.482], [1.401, 7.619, 20.909], [3.837, 5.916, 24.169], [8.878, 2.834, 18.758], [6.42, 4.167, 23.066], [1.423, 0.569, 20.943], [10.232, 7.669, 24.596], [4.987, 4.166, 24.593], [2.543, 7.669, 24.544], [6.547, 4.285, 16.94], [3.868, 4.001, 20.216], [9.08, 9.416, 24.164], [2.577, 5.92, 22.587], [0.049, 2.418, 22.775], [5.296, 9.418, 22.776], [6.642, 7.742, 20.914], [9.082, 2.417, 24.164], [5.132, 0.608, 18.991], [0.208, 0.576, 19.23], [4.983, 0.667, 24.595], [2.656, 2.373, 20.476], [7.79, 0.669, 24.529], [10.23, 0.667, 24.593], [0.139, 7.567, 19.257], [0.118, 0.837, 17.283], [7.793, 4.169, 24.542], [9.105, 0.664, 20.398], [6.413, 0.668, 23.063], [7.824, 2.425, 22.581], [7.964, 9.462, 20.463], [0.052, 5.919, 22.78], [10.234, 4.165, 24.595], [10.496, 4.148, 17.126], [1.166, 0.668, 23.071], [9.081, 5.915, 24.166], [9.2, 9.482, 15.578], [3.924, 7.62, 20.826], [6.416, 7.668, 23.063], [6.652, 0.62, 20.875], [2.799, 5.839, 20.417], [0.966, 2.447, 19.295], [1.276, 9.329, 19.03], [2.575, 2.414, 22.589], [7.98, 5.933, 20.432], [5.297, 2.418, 22.775], [7.738, 2.501, 20.422], [6.594, 6.076, 18.924], [0.451, 8.512, 15.198], [2.8, 5.9, 13.626], [6.65, 9.437, 18.803], [7.571, 0.694, 16.788], [10.307, 5.516, 15.95], [1.249, 5.314, 14.802], [7.145, 0.498, 13.67], [6.502, 5.937, 15.68], [4.11, 6.115, 18.779], [2.49, 10.313, 13.15], [10.357, 6.48, 12.046], [8.583, 4.993, 15.434], [2.268, 2.008, 16.107], [7.918, 9.438, 17.087], [5.186, 1.156, 12.052], [4.815, 1.102, 16.976], [0.277, 7.335, 16.73], [8.261, 2.883, 16.762], [3.198, 1.582, 18.641], [4.109, 9.275, 18.88], [1.959, 7.831, 14.363], [9.188, 0.446, 13.921], [9.671, 7.161, 14.404], [10.333, 9.131, 13.157]]}, "structure_after_r2SCAN": {"cell_angstrom": [10.5, 10.5, 30.0], "elements": "O O O O O O O O Si O Si O O O Si O Si O O Si O Si O O Si Si Si O O O Si O O O Si O Si O O O Si O O O O O O O O Si Si Si Si O Si O O O O Si O O Si O Si O Si O O O Si Si Hf O O Hf Hf O O O O Hf O O O O O Hf O Hf O O O O Hf O O Hf O Hf O Hf O O O O O O Hf O O O O Hf Hf Hf O Hf O O Hf O O O Hf O Hf O O O Hf Hf O O Hf O Hf O O O Hf O Hf O Nb Nb O O Nb O O Tb O Tb O O O Nb O O O Tb O O O Tb O O", "tags": "001010101101101100101000000111100101010101101000101000101111001110101011212122221212212111121121211212122211222212112122112122122122112111121211111111111111111111111111", "positions_angstrom": [[5.346, 7.885, 5.723], [6.791, 5.822, 6.124], [5.749, 2.58, 7.662], [0.037, 2.566, 6.939], [6.086, 6.316, 11.914], [3.437, 4.273, 8.358], [8.188, 4.758, 12.282], [1.665, 0.792, 5.971], [5.651, -0.08, 13.06], [5.751, 3.652, 11.857], [1.586, 2.216, 6.733], [7.124, 4.867, 9.939], [0.866, 10.638, 14.805], [2.336, 8.826, 7.469], [6.725, 1.891, 8.592], [1.88, 3.364, 10.373], [7.77, 0.373, 6.572], [4.191, 5.452, 6.099], [3.632, 3.916, 16.967], [1.474, 7.513, 7.946], [5.829, 8.961, 12.315], [8.383, 5.905, 6.393], [7.542, 0.557, 8.167], [5.347, 9.317, 7.919], [9.937, 8.491, 6.183], [5.214, 8.133, 9.034], [2.143, 9.734, 6.108], [0.072, 3.705, 12.258], [4.462, 10.208, 14.08], [4.026, 8.189, 10.072], [0.475, 1.578, 15.617], [5.153, 6.782, 8.119], [8.458, 3.424, 8.258], [6.631, 8.295, 16.014], [2.932, 2.97, 9.173], [2.503, 4.342, 12.855], [5.375, 6.476, 6.522], [8.173, 7.86, 11.972], [8.534, 5.994, 8.018], [2.744, 6.931, 12.015], [9.028, 3.075, 6.76], [5.615, 2.588, 18.818], [9.756, 4.909, 10.117], [8.937, 9.77, 6.273], [2.082, 9.358, 11.326], [9.098, 7.178, 5.646], [3.725, 9.862, 5.667], [1.899, 6.135, 7.166], [6.746, 1.915, 10.205], [8.52, 4.809, 9.129], [6.614, 7.829, 11.532], [2.922, 4.879, 6.927], [5.168, 9.394, 6.291], [10.449, 7.977, 7.638], [9.531, 7.669, 12.774], [0.84, 8.941, 5.404], [6.568, 8.089, 9.94], [1.728, 1.747, 12.544], [9.773, 2.23, 14.72], [1.631, 3.232, 11.994], [6.382, 10.398, 5.858], [2.355, 1.893, 8.119], [2.566, 7.975, 10.744], [4.174, 2.388, 10.029], [5.382, 2.262, 11.056], [8.192, 1.866, 6.064], [3.192, 2.387, 16.783], [2.261, 3.598, 6.135], [1.655, 7.32, 9.548], [8.988, 4.465, 5.909], [9.718, 4.94, 11.739], [6.743, 4.886, 11.511], [3.245, 2.623, 23.79], [8.714, 9.534, 18.227], [1.956, 4.376, 24.16], [4.717, 7.91, 18.968], [0.58, 4.374, 22.69], [-0.543, 9.625, 22.393], [7.237, 6.118, 22.199], [7.232, 9.62, 22.198], [0.883, 4.454, 20.61], [3.242, 9.623, 23.79], [6.067, 4.549, 20.355], [4.71, 6.124, 22.392], [4.396, 7.873, 24.211], [8.835, 6.139, 18.321], [1.984, 9.623, 22.207], [4.891, 4.532, 18.419], [4.1, 6.122, 14.566], [10.015, 4.404, 19.026], [8.559, 4.473, 20.384], [7.202, 7.872, 24.151], [3.409, 0.832, 20.347], [8.606, 7.908, 20.223], [0.579, 7.876, 22.691], [0.816, 6.084, 18.633], [1.951, 0.873, 24.161], [2.223, 9.62, 20.114], [0.841, 7.826, 20.527], [3.247, 6.123, 23.788], [8.496, 2.795, 18.492], [5.831, 4.374, 22.685], [0.855, 0.792, 20.578], [9.642, 7.876, 24.215], [4.398, 4.373, 24.212], [1.954, 7.876, 24.163], [6.295, 4.289, 16.846], [3.334, 4.213, 19.896], [8.49, 9.623, 23.782], [1.987, 6.127, 22.206], [-0.54, 2.625, 22.394], [4.706, 9.625, 22.395], [6.079, 7.901, 20.503], [8.492, 2.624, 23.783], [4.63, 0.78, 18.622], [-0.395, 0.866, 18.913], [4.393, 0.874, 24.214], [2.181, 2.56, 20.121], [7.2, 0.876, 24.147], [9.64, 0.874, 24.211], [-0.367, 7.824, 18.881], [-0.296, 1.15, 16.937], [7.203, 4.376, 24.16], [8.554, 0.848, 20.179], [5.823, 0.875, 22.682], [7.234, 2.632, 22.199], [7.407, 9.665, 20.083], [-0.537, 6.126, 22.398], [9.645, 4.372, 24.213], [10.106, 4.175, 16.872], [0.577, 0.874, 22.689], [8.492, 6.122, 23.785], [8.964, 9.791, 15.281], [3.36, 7.85, 20.45], [5.826, 7.875, 22.681], [6.085, 0.78, 20.507], [2.274, 6.048, 20.058], [0.519, 2.664, 18.963], [0.722, 9.602, 18.684], [1.985, 2.621, 22.208], [7.442, 6.161, 19.97], [4.708, 2.625, 22.394], [7.215, 2.65, 20.061], [6.105, 6.412, 18.285], [0.205, 8.759, 15.077], [2.54, 6.063, 13.693], [6.14, 9.656, 18.398], [7.118, 0.977, 16.41], [9.967, 5.785, 16.004], [0.951, 5.594, 14.876], [7.115, 0.494, 13.395], [6.19, 6.151, 15.82], [3.629, 6.288, 18.481], [2.531, 10.338, 13.164], [10.336, 6.396, 12.16], [8.284, 5.296, 15.365], [1.908, 2.294, 15.756], [7.554, 9.755, 16.672], [5.005, 1.018, 11.989], [4.373, 1.297, 16.632], [-0.066, 7.697, 16.654], [8.041, 3.026, 16.396], [2.763, 1.849, 18.281], [3.543, 9.482, 18.498], [1.782, 8.093, 14.356], [9.183, 0.611, 13.4], [9.472, 7.331, 14.377], [10.226, 9.134, 12.95]]}, "notes_on_the_results": {"known_limit": "Where our DFT code holds a lanthanide's 4f shell in the core, it uses pslibrary's PAW files with an added f projector. That projector was set by agreement with VASP, so a repeat in VASP isn't wholly independent. "}, "run_times": ["melt and quench of 2 cells with the learned potential PET-MAD, 64 runs (168 atoms): 2,110 to 5,756 s each on 4 vCPUs (AMD EPYC, Intel Xeon).", "r²SCAN relaxation in our DFT code, 128 runs (168 atoms): 141 to 1,227 s each on 16 vCPUs (AMD EPYC, Intel Xeon).", "HSE06 single point in our DFT code, 4 runs (168 atoms): 643 to 1,823 s each on 16 vCPUs (AMD EPYC, Intel Xeon)."]}